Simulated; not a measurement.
{"formula": "Ag2TiGeO5", "space_group": "Cmc2_1", "property": "orbital make-up of the electronic states", "method": {"name": "r²SCAN, with Löwdin's projections of the states", "program": "our DFT code", "known_error": "In our tests on 61 crystals, our DFT code and VASP agreed within 0.05 eV on a centre and 1 point on a share nine times in ten, but another choice of orbitals often changes a share by 10 to 60% of itself, and typically moves a centre by 0.1 eV, or by 0.3 for an early metal's d and 0.7 for a metal's p."}, "notes": ["Our DFT code projects the states on free atoms' orbitals, made orthogonal by Löwdin's method, and our own script averages over energy, so counts and shares are approximate.", "A shell's centre is the mean energy of the middle 80% of its filled states, over all its element's atoms, and its marks are the means around their 10% and 90% points. Its count includes its share of the bonds, so a formally empty shell has one too.", "What a shell has below the lowest energy that is counted, as in the 2s bands of N, O and F, is left out, so its count can be short.", "Energies are from the valence-band top, and states are counted down to −12 eV, or −17 for Ge 4s. A shell may have gaps between its marks, so its centre is a mean and needn't be a level. Weight in a distant band can pull a mark far out, and the centre too.", "The shares of the highest filled and the lowest empty state are means over any states that are degenerate with them. Those within 0.3 eV can differ, since a flatter band nearby can outweigh that state.", "The remaining notes are on the crystal's structure and ground state.", "r²SCAN puts Cu's and Ag's filled d levels too high, so such a compound's gap is typically 0.8 to 1.5 eV too narrow, and can close."], "caution": "Some of these results are doubtful; see the notes after them.", "values": {"filled_shells": {"Ag 4d": {"electrons_per_atom": 9.9, "centre_eV": -1.95, "lower_mark_eV": -3.7, "upper_mark_eV": -0.7}, "Ti 3d": {"electrons_per_atom": 2.0, "centre_eV": -3.89, "lower_mark_eV": -5.8, "upper_mark_eV": -1.6}, "Ge 4s": {"electrons_per_atom": 0.6, "centre_eV": -8.22, "lower_mark_eV": -9.2, "upper_mark_eV": -6.0}, "Ge 4p": {"electrons_per_atom": 0.9, "centre_eV": -5.39, "lower_mark_eV": -6.6, "upper_mark_eV": -2.8}, "O 2p": {"electrons_per_atom": 5.0, "centre_eV": -3.4, "lower_mark_eV": -6.0, "upper_mark_eV": -0.9}}, "shares_within_0.3_eV_of_the_valence_band_top_percent": {"Ag 4d": 48, "O 2p": 47, "Ti 3d": 1, "Ge 4p": 1, "the rest": 3}, "shares_within_0.3_eV_of_the_conduction_band_bottom_percent": {"Ti 3d": 10, "O 2p": 8, "Ag 4d": 6, "Ge 4s": 4, "the rest": 71}, "shares_of_the_highest_filled_state_percent": {"O 2p": 53, "Ag 4d": 45, "Ge 4p": 1, "the rest": 1}, "shares_of_the_lowest_empty_state_percent": {"Ti 3d": 9, "Ag 4d": 7, "O 2p": 5, "Ge 4s": 4, "the rest": 75}}, "structure": {"cell": {"a": 3.026, "b": 11.928, "c": 12.451}, "sites": [["Ag", "4a", 0, 0.1108, 0], ["Ag", "4a", 0, 0.174, 0.431], ["Ti", "4a", 0, 0.2313, 0.6923], ["Ge", "4a", 0, 0.4795, 0.2738], ["O", "4a", 0, 0.0478, 0.6963], ["O", "4a", 0, 0.2707, 0.094], ["O", "4a", 0, 0.3169, 0.2937], ["O", "4a", 0, 0.3722, 0.7326], ["O", "4a", 0, 0.4895, 0.9117]], "relaxed_in": "r²SCAN", "starting_structure": "a calculated one from the Alexandria database"}, "ground_state": {"method": "r²SCAN", "program": "our DFT code", "energy_above_hull_meV_per_atom": 78, "magnetic_order": "none"}, "notes_on_the_results": {"notes": ["The rest of the states lies in shells that aren't named, such as most elements' outer s, or in no orbital, as between the atoms. At the conduction-band bottom it is so large that the named shells are a poor description. Most metals' empty p shells aren't projected on, so their neighbours' counts and shares take in part of that weight."]}, "run_times": {"this_property": ["Our DFT code, r²SCAN single point with density of states (18 atoms, 243 k-points, 1,805-point k-mesh for the density of states): 89 s on 16 vCPUs (AMD EPYC)."]}}